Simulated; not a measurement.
{"formula": "BN", "space_group": "F-43m", "property": "a dopant's or impurity's charge states, levels and formation energy", "of": {"defect": "Mo on B's site"}, "series": ["Guests on B's site in BN (F-43m)", "Mo on B's site in different crystals"], "results": {"r²SCAN": {"method": {"name": "r²SCAN supercell at one k-point, searched from several starting structures in PBEsol, corrected for its size, and set against HSE06's band edges, with the energies of the states that are stable or nearly so from a larger supercell of 280 atoms", "program": "VASP 6.6.1 for the supercells and the alignment of the band edges, and our DFT code for the host's permittivities, gap in HSE06 and competing phases, with our own scripts for the search, the relaxations and the size correction", "known_error": "As it's run here, against 33 measured levels of 4d and 5d metals on a site (21 in Si or Ge), this method was 0.18 eV off on average, or 14% of the gap (35% at worst), and mostly too high, where guessing mid-gap is 26% off. Any that it didn't find in the gap (5) count as at its edge. That passed our mark. The tests of the method as it's run here weren't blind: the calculation, and our rules for which values count, were refined after results on those cases had been seen, though nothing was fitted to them. Formation energies were checked only for 8 interstitial 3d metals in Si, and were 0.43 eV (16%) from measured ones on average, and mostly too low.", "formation_energies": "They are VASP's, all lowered by 0.17 eV, which is our DFT code's difference from it on single points at a charge of +1, each with its own elements. That is because VASP's PAW files here are lighter."}, "values": {"host_band_gap_in_HSE06_eV": 5.79, "stable_charges": [2, 1, 0, -1], "transition_levels": [{"charges": "+2/+1", "above_valence_band_eV": 0.82, "below_conduction_band_eV": 4.97}, {"charges": "+1/0", "above_valence_band_eV": 4.02, "below_conduction_band_eV": 1.77}, {"charges": "0/-1", "above_valence_band_eV": 5.47, "below_conduction_band_eV": 0.32}], "formation_energy_with_fermi_level_at_valence_band_top_eV": {"+3": 5.38, "+2": 5.17, "+1": 6.0, "0": 10.02, "-1": 15.49, "-2": 22.27}, "formation_energy_with_fermi_level_in_mid_gap_eV": 8.89, "growth_for_these_energies": {"favours_the_defect": "most", "chemical_potentials_from_elements_at_0_K_eV": {"Mo": 0.0, "B": -1.52}, "in_equilibrium_with": ["elemental Mo", "solid Mo₅N₆ (structure from our own calculations)"]}, "unpaired_electrons": {"+2": 1, "+1": 2, "0": 1, "-1": 0}}, "bader_charges": {"method": "Bader's partition of r²SCAN's density in our DFT code, on VASP's structures and spins, in units of e. They are usually much smaller than formal charges.", "by_the_cell's_charge": {"+2": {"guest": 2.12, "atom_that_it_replaces": 2.26, "nearest_neighbours": [{"element": "N", "count": 4, "mean_charge": -1.89, "in_the_perfect_crystal": -2.26}]}, "+1": {"guest": 1.83, "atom_that_it_replaces": 2.26, "nearest_neighbours": [{"element": "N", "count": 4, "mean_charge": -2.01, "in_the_perfect_crystal": -2.26}]}, "0": {"guest": 1.48, "atom_that_it_replaces": 2.26, "nearest_neighbours": [{"element": "N", "count": 4, "mean_charge": -2.1, "in_the_perfect_crystal": -2.26}]}, "−1": {"guest": 1.14, "atom_that_it_replaces": 2.26, "nearest_neighbours": [{"element": "N", "count": 4, "mean_charge": -2.18, "in_the_perfect_crystal": -2.26}]}}}, "second_code": {"method": "Our DFT code repeated the stable states in r²SCAN as single points on VASP's structures and spins, with its own PAW files and its own energies of the elements. It then searched each for a lower electronic state, with the spin free and the atoms held. The structures, the band edges, any change in a larger supercell and any hydrogen-like estimate are taken from the first calculation, so those aren't checked.", "levels_above_valence_band": {"(+2/+1)": {"VASP_eV": 0.82, "dft_eV": 0.79, "difference_as_percent_of_the_gap": -0.5}, "(+1/0)": {"VASP_eV": 4.02, "dft_eV": 4.01, "difference_as_percent_of_the_gap": -0.1}, "(0/−1)": {"VASP_eV": 5.47, "dft_eV": 5.47, "difference_as_percent_of_the_gap": -0.1}}, "formation_energy_from_the_elements_in_mid_gap": {"VASP_eV": 10.58, "dft_eV": 10.41, "difference_as_percent": -1.6}, "search_by_charge": {"+2": "It found no state more than 0.05 eV lower.", "+1": "It found no state more than 0.05 eV lower.", "0": "It found no state more than 0.05 eV lower.", "−1": "It found no state more than 0.05 eV lower."}}, "g0w0": {"method": "Our DFT code ran G₀W₀ from r²SCAN, without spin–orbit coupling, on the host's own cell, with a k-mesh of 6×6×6, and on the defect's closed shells, with the supercell's 128 sites and one k-point. A closed shell's quasiparticle gives the level with the atoms held, and our own code corrects that for the cell's size, taking its charge as a point. VASP's energy of the relaxation that follows is added where an electron leaves, and subtracted where one arrives. A level that takes several electrons at once is the mean of its steps. These levels weren't converged in the cell's size or checked against measurements, and a d or f level can depend strongly on the functional from which G₀W₀ starts.", "host's_gap_eV": 6.64, "levels": {"(0/−1)": {"r²SCAN's_level_as_percent_of_HSE06's_gap": 95, "doubt": "Our DFT code warned of this quasiparticle, or it mixes several of r²SCAN's orbitals.", "G₀W₀'s_level_above_its_valence_band_eV": 6.11, "as_percent_of_its_gap": 92, "steps": [{"from_charge": -1, "to_charge": 0, "G₀W₀'s_level_with_the_atoms_held_eV": 5.77, "r²SCAN's_relaxation_energy_eV": 0.44, "change_in_a_larger_supercell_eV": -0.09}]}}}}, "HSE06": {"method": {"name": "HSE06 supercell at one k-point, with the atoms relaxed from where r²SCAN left them after a search in PBEsol, and corrected for its size, with r²SCAN's changes of energy in a larger supercell of 280 atoms", "program": "Our DFT code, after the semilocal runs in VASP 6.6.1, with our own scripts for the search, the relaxations and the size correction", "known_error": "As it's run here, against 33 measured levels of 4d and 5d metals on a site (21 in Si or Ge), this method was 0.12 eV off on average, or 10% of the gap (32% at worst), and mostly too high, where guessing mid-gap is 26% off. Any that it didn't find in the gap (6) count as at its edge. That passed our mark. The tests of the method as it's run here weren't blind: the calculation, and our rules for which values count, were refined after results on those cases had been seen, though nothing was fitted to them."}, "values": {"host_band_gap_eV": 5.79, "stable_charges": [2, 1, 0, -1], "transition_levels": [{"charges": "+2/+1", "above_valence_band_eV": 0.53, "below_conduction_band_eV": 5.26}, {"charges": "+1/0", "above_valence_band_eV": 3.71, "below_conduction_band_eV": 2.08}, {"charges": "0/-1", "above_valence_band_eV": 5.33, "below_conduction_band_eV": 0.46}], "capture_of_a_carrier": {"charge_before": 0, "captures": "hole", "zero_phonon_line_eV": 3.71, "relaxation_energy_eV": 0.46, "mean_phonon_energy_meV": 117, "huang_rhys_factor": 3.9, "classical_barrier_to_nonradiative_capture_eV": 5.76, "emission_peak_if_radiative_eV": 3.25, "emission_width_at_300_K_eV": 0.55}}}, "DD-RSH-CAM": {"method": {"name": "DD-RSH-CAM supercell at one k-point, with the atoms relaxed from where r²SCAN left them after a search in PBEsol, and corrected for its size, with r²SCAN's changes of energy in a larger supercell of 280 atoms", "program": "Our DFT code, after the semilocal runs in VASP 6.6.1, with our own scripts for the search, the relaxations and the size correction", "known_error": "As it's run here, against 31 measured levels of 4d and 5d metals on a site (21 in Si or Ge), this method was 0.17 eV off on average, or 13% of the gap (32% at worst), and mostly too high, where guessing mid-gap is 25% off. Any that it didn't find in the gap (6) count as at its edge. That passed our mark. It gave no value for 2 more. The tests of the method as it's run here weren't blind: the calculation, and our rules for which values count, were refined after results on those cases had been seen, though nothing was fitted to them."}, "values": {"host_band_gap_eV": 6.54, "stable_charges": [2, 1, 0, -1], "transition_levels": [{"charges": "+2/+1", "above_valence_band_eV": 0.84, "below_conduction_band_eV": 5.7}, {"charges": "+1/0", "above_valence_band_eV": 4.21, "below_conduction_band_eV": 2.34}, {"charges": "0/-1", "above_valence_band_eV": 5.82, "below_conduction_band_eV": 0.72}], "capture_of_a_carrier": {"charge_before": 0, "captures": "hole", "zero_phonon_line_eV": 4.21, "relaxation_energy_eV": 0.48, "mean_phonon_energy_meV": 119, "huang_rhys_factor": 4.0, "classical_barrier_to_nonradiative_capture_eV": 7.28, "emission_peak_if_radiative_eV": 3.73, "emission_width_at_300_K_eV": 0.57}}}}, "formation_energy_from_the_elements_in_mid_gap": {"about": "The guest comes from its element at 0 K, and any atom that it replaces returns to its own, so no compound limits their chemical potentials. The Fermi level is in the middle of HSE06's gap, and each method has its own lowest charge there. The elements have r²SCAN's structures and magnetic orders in each method, but for weak moments and moves worth under 0.05 eV, and any change that r²SCAN found in a larger supercell is added in each. Unless it's noted otherwise, the r²SCAN and rev-vdW-DF2 values are VASP's, shifted by our DFT code's difference from it on single points in r²SCAN. The HSE06 value comes from the same code and supercells as its levels, with no dispersion forces. The rev-vdW-DF2 value comes from single points in VASP on r²SCAN's structures and spins, at each charge within 0.5 eV of the lowest in r²SCAN. HSE06's and rev-vdW-DF2's formation energies haven't been checked against measurements. HSE06's value rests on elemental Mo, and a hybrid is poorly suited to a metal with partly filled d bands.", "r²SCAN": {"program": "VASP, shifted towards our DFT code", "charge": 1, "energy_eV": 10.41}, "HSE06": {"program": "our DFT code", "charge": 1, "energy_eV": 10.35, "by_charge_with_fermi_level_at_valence_band_top_eV": {"+2": 6.93, "+1": 7.46, "0": 11.17, "−1": 16.5}}, "rev-vdW-DF2": {"program": "VASP, shifted towards our DFT code", "charge": 1, "energy_eV": 10.8}, "agreement": {"on_the_sign": "they agree", "spread_eV": 0.45, "spread_as_percent_of_the_mean_size": 4}}, "explaining_quantities": {"about": "These are for the first supercell, and the charges that came out stable, except those whose energy is only an estimate. Each functional relaxes from the last one's structure, and stops once it's predicted to gain under 8 meV more (16 in r²SCAN, after its first step), so distances may be a few hundredths of an Å off its own minimum, or still the last one's. One k-point can split bonds that should be equal, by as much as 6% for a soft centre in a narrow gap, and so a splitting of that size doesn't show a real distortion. A guest's move off its site may be false too. Orbitals are Kohn–Sham ones at the supercell's one k-point, which misses the band edges, and count from that functional's own valence-band top with no correction for the cell's charge, so they aren't transition levels. The nearest atoms needn't all be bonded.", "host_band_edges_on_r²SCAN's_structure_with_the_mean_potentials_aligned": {"r²SCAN": {"valence_band_top_eV": 0.0, "conduction_band_bottom_eV": 4.98}, "HSE06": {"valence_band_top_eV": -0.7, "conduction_band_bottom_eV": 5.09}}, "host_static_permittivity_in_r²SCAN_principal_values": [6.9, 6.9, 6.9], "r²SCAN": {"moments_and_shares": "within VASP's atomic spheres", "nearest_atoms_of_the_replaced_atom_Å": {"N": [1.56, 1.56, 1.56, 1.56]}, "by_charge": {"+2": {"nearest_atoms_Å": {"N": [1.82, 1.83, 1.83, 1.83]}, "guest_off_its_site_Å": 0.04, "largest_move_of_a_host_atom_Å": 0.28, "the_cell's_moment_μB": 1, "moment_on_the_guest_μB": 0.83, "highest_filled_orbital": {"eV": 0.38, "percent_on_the_guest": 71}, "lowest_empty_orbital": {"eV": 0.96, "percent_on_the_guest": 72}}, "+1": {"no_atom_moved_in_this_functional": true, "nearest_atoms_Å": {"N": [1.85, 1.85, 1.86, 1.86]}, "guest_off_its_site_Å": 0.03, "largest_move_of_a_host_atom_Å": 0.31, "the_cell's_moment_μB": 2, "moment_on_the_guest_μB": 1.66, "highest_filled_orbital": {"eV": 1.19, "percent_on_the_guest": 76}, "lowest_empty_orbital": {"eV": 3.53, "percent_on_the_guest": 83}}, "0": {"nearest_atoms_Å": {"N": [1.84, 1.86, 1.92, 1.93]}, "guest_off_its_site_Å": 0.15, "largest_move_of_a_host_atom_Å": 0.37, "the_cell's_moment_μB": 1, "moment_on_the_guest_μB": 0.85, "highest_filled_orbital": {"eV": 3.78, "percent_on_the_guest": 83}, "lowest_empty_orbital": {"eV": 4.52, "percent_on_the_guest": 84}}, "-1": {"nearest_atoms_Å": {"N": [1.87, 1.88, 1.89, 1.98]}, "guest_off_its_site_Å": 0.17, "largest_move_of_a_host_atom_Å": 0.38, "the_cell's_moment_μB": 0, "highest_filled_orbital": {"eV": 4.61, "percent_on_the_guest": 84}, "lowest_empty_orbital": {"eV": 5.53, "percent_on_the_guest": 39}}}}, "HSE06": {"moments_and_shares": "Hirshfeld's and Voronoi's, in our DFT code", "nearest_atoms_of_the_replaced_atom_Å": {"N": [1.56, 1.56, 1.56, 1.56]}, "by_charge": {"+2": {"nearest_atoms_Å": {"N": [1.82, 1.82, 1.82, 1.83]}, "guest_off_its_site_Å": 0.04, "largest_move_of_a_host_atom_Å": 0.28, "the_cell's_moment_μB": 1, "moment_on_the_guest_μB": 0.74, "highest_filled_orbital": {"eV": 0.03, "percent_on_the_guest": 55}, "lowest_empty_orbital": {"eV": 1.99, "percent_on_the_guest": 59}}, "+1": {"nearest_atoms_Å": {"N": [1.85, 1.85, 1.86, 1.86]}, "guest_off_its_site_Å": 0.03, "largest_move_of_a_host_atom_Å": 0.3, "the_cell's_moment_μB": 2, "moment_on_the_guest_μB": 1.48, "highest_filled_orbital": {"eV": 0.92, "percent_on_the_guest": 60}, "lowest_empty_orbital": {"eV": 4.52, "percent_on_the_guest": 63}}, "0": {"nearest_atoms_Å": {"N": [1.84, 1.85, 1.91, 1.92]}, "guest_off_its_site_Å": 0.13, "largest_move_of_a_host_atom_Å": 0.36, "the_cell's_moment_μB": 1, "moment_on_the_guest_μB": 0.74, "highest_filled_orbital": {"eV": 3.58, "percent_on_the_guest": 64}, "lowest_empty_orbital": {"eV": 5.64, "percent_on_the_guest": 61}}, "-1": {"nearest_atoms_Å": {"N": [1.87, 1.89, 1.89, 1.97]}, "guest_off_its_site_Å": 0.15, "largest_move_of_a_host_atom_Å": 0.38, "the_cell's_moment_μB": 0, "highest_filled_orbital": {"eV": 4.65, "percent_on_the_guest": 62}, "lowest_empty_orbital": {"eV": 6.41, "percent_on_the_guest": 12}}}}, "DD-RSH-CAM": {"moments_and_shares": "Hirshfeld's and Voronoi's, in our DFT code", "nearest_atoms_of_the_replaced_atom_Å": {"N": [1.56, 1.56, 1.56, 1.56]}, "by_charge": {"+2": {"nearest_atoms_Å": {"N": [1.81, 1.82, 1.82, 1.82]}, "guest_off_its_site_Å": 0.04, "largest_move_of_a_host_atom_Å": 0.28, "the_cell's_moment_μB": 1, "moment_on_the_guest_μB": 0.75, "highest_filled_orbital": {"eV": -0.16, "percent_on_the_guest": 52}, "lowest_empty_orbital": {"eV": 2.84, "percent_on_the_guest": 58}}, "+1": {"nearest_atoms_Å": {"N": [1.85, 1.85, 1.86, 1.86]}, "guest_off_its_site_Å": 0.02, "largest_move_of_a_host_atom_Å": 0.3, "the_cell's_moment_μB": 2, "moment_on_the_guest_μB": 1.5, "highest_filled_orbital": {"eV": 0.67, "percent_on_the_guest": 59}, "lowest_empty_orbital": {"eV": 5.52, "percent_on_the_guest": 61}}, "0": {"nearest_atoms_Å": {"N": [1.84, 1.86, 1.91, 1.92]}, "guest_off_its_site_Å": 0.13, "largest_move_of_a_host_atom_Å": 0.36, "the_cell's_moment_μB": 1, "moment_on_the_guest_μB": 0.75, "highest_filled_orbital": {"eV": 3.54, "percent_on_the_guest": 64}, "lowest_empty_orbital": {"eV": 6.6, "percent_on_the_guest": 59}}, "-1": {"nearest_atoms_Å": {"N": [1.88, 1.89, 1.89, 1.95]}, "guest_off_its_site_Å": 0.12, "largest_move_of_a_host_atom_Å": 0.37, "the_cell's_moment_μB": 0, "highest_filled_orbital": {"eV": 4.66, "percent_on_the_guest": 64}, "lowest_empty_orbital": {"eV": 7.22, "percent_on_the_guest": 9}}}}}, "structure": {"host": {"relaxed_in": "r²SCAN", "relaxed_by": "our DFT code", "cell": {"a": 3.61}, "sites": [["B", "4a", 0, 0, 0], ["N", "4c", 0.25, 0.25, 0.25]], "starting_structure": "a measured one from the Crystallography Open Database"}, "defect_in_r²SCAN": {"supercell_vectors_Å": [[-7.219, 0.0, 7.219], [0.0, 7.219, 7.219], [-7.219, 7.219, 0.0]], "the_16_nearest_atoms_from_the_guest_by_charge_Å": {"+2": [["N", 1.06, 1.05, 1.04], ["N", -1.07, -1.06, 1.04], ["N", 1.03, -1.02, -1.12], ["N", -1.03, 1.02, -1.12], ["B", 0.0, 1.87, 1.84], ["B", 1.87, 0.0, 1.84], ["B", 0.0, -1.88, 1.84], ["B", -1.88, 0.0, 1.84], ["B", 1.86, -1.86, -0.02], ["B", -1.87, 1.86, -0.02], ["B", 1.87, 1.86, -0.04], ["B", -1.87, -1.87, -0.04], ["B", 0.01, 1.86, -1.92], ["B", 1.87, 0.01, -1.92], ["B", -0.01, -1.87, -1.92], ["B", -1.87, -0.01, -1.92]], "+1": [["N", 1.08, 1.08, 1.04], ["N", -1.08, -1.08, 1.04], ["N", 1.06, -1.06, -1.1], ["N", -1.06, 1.06, -1.1], ["B", -1.87, -0.01, 1.83], ["B", 1.87, 0.01, 1.83], ["B", -0.01, -1.87, 1.83], ["B", 0.01, 1.87, 1.83], ["B", -1.86, 1.86, -0.05], ["B", 1.86, -1.86, -0.05], ["B", 1.86, 1.86, -0.02], ["B", -1.86, -1.86, -0.02], ["B", 1.86, -0.01, -1.89], ["B", 0.01, -1.86, -1.89], ["B", -1.86, 0.01, -1.89], ["B", -0.01, 1.86, -1.89]], "0": [["N", 1.11, 0.95, 1.11], ["N", -1.13, 0.95, -1.14], ["N", -1.07, -1.21, 1.04], ["N", 1.04, -1.22, -1.07], ["B", 1.87, 1.71, 0.02], ["B", 0.02, 1.71, 1.87], ["B", -1.89, 1.71, -0.05], ["B", -0.05, 1.71, -1.89], ["B", -1.85, -0.18, 1.82], ["B", 1.83, -0.19, -1.85], ["B", 1.86, -0.13, 1.86], ["B", -1.88, -0.13, -1.88], ["B", -0.04, -1.99, 1.81], ["B", 1.82, -1.99, -0.04], ["B", -1.84, -1.99, 0.01], ["B", 0.01, -1.99, -1.85]], "-1": [["N", -1.21, 1.0, -1.01], ["N", 1.03, 0.98, 1.23], ["N", 1.02, -1.24, -0.99], ["N", -1.11, -1.16, 1.15], ["B", -0.13, 1.75, -1.75], ["B", 1.78, 1.73, 0.16], ["B", 1.77, -0.17, -1.73], ["B", -1.94, 1.73, 0.06], ["B", -1.94, -0.07, -1.74], ["B", -0.03, 1.72, 1.97], ["B", -0.03, -1.98, -1.73], ["B", 1.76, -0.08, 1.97], ["B", 1.76, -1.97, 0.07], ["B", -1.89, -0.14, 1.92], ["B", -1.88, -1.93, 0.14], ["B", -0.11, -1.93, 1.92]]}}}, "notes": {"on all the methods": ["Charges from +3 to −3 were calculated, in a supercell of 128 atoms whose images lie 10.2 Å apart. There, at one mean-value k-point, away from Γ, VASP relaxed 51 defect structures with PBEsol, and then, with r²SCAN, the best at each charge that the defect held. A relaxation stops, often at its first step in the second functional, once it is predicted to gain under 4 meV more in the first or 8 meV in the second (16 after its first step), and that gain is counted. One that runs out of steps may have up to 50 meV left. The size correction (after Kumagai and Oba) uses a static permittivity of 6.9. Of the structures in PBEsol, 20 began from random distortions, at charges of +3, +2, +1, 0 and −1. Where PBEsol left other forms near the best there, the lowest few were relaxed in r²SCAN too. That stage found no clearly lower state that is counted.", "Only the nearest neighbours are listed, so longer bonds may be left out.", "Every value leaves out spin–orbit coupling, which in r²SCAN hardly changes the host's gap.", "The host was relaxed with its symmetry kept. On a coarser k-mesh that both codes took, VASP's gap with the supercell's PAW files differs from our DFT code's in HSE06 by −0.008 eV (−0.1%), and in DD-RSH-CAM by −0.005 eV (−0.1%).", "DD-RSH-CAM's share of exact exchange comes from the electronic permittivity in r²SCAN, and wasn't made self-consistent. Fitted to the screening in the random-phase approximation on r²SCAN's bands, its inverse range is 1.65 Å⁻¹.", "The search can still miss a lower structure. In 91 settled defects of a random sample, twelve further random starting structures at each charge that they held lowered the least energy at some Fermi level by over 0.1 eV in 11, in r²SCAN's first supercell. The median of those falls was 0.4 eV (17% of the gap), and the largest 1.9 eV. Counting unstable charges too, 27 of 424 states fell by over 0.1 eV. This record's values include no such further random structures.", "To scale any error here, 0.1 eV is 1.7% of this crystal's gap in HSE06. The tests and other runs of ours that the methods' notes cite mostly used earlier builds of the programs."], "on r²SCAN": ["Aligned by the mean electrostatic potential, HSE06's valence-band top lies 0.70 eV below r²SCAN's, and its conduction-band bottom 0.11 eV above r²SCAN's, whose gap is 4.98 eV with the supercell's settings. Unless it is said below, a deep level stays put while those edges move, so its depth changes by that edge's shift.", "With r²SCAN, VASP also relaxed the states that are stable or nearly so in a larger supercell, of 280 atoms whose images lie 13.0 Å apart, and corrected them likewise. That changed their energies by −0.24 eV at +3, −0.18 eV at +2, −0.25 eV at +1, −0.34 eV at 0 and −0.43 eV at −1. The results include those changes, while the structures and the relaxation that follows a capture are the first cell's. Any other charge takes the change of the nearest one that was repeated. Counting from the valence-band top, the first cell alone gave (+2/+1) at 0.89 eV; (+1/0) at 4.10 eV; (0/−1) at 5.57 eV. A still larger cell might move the formation energy by up to as much again, either way.", "At a charge of +2, with one unpaired electron and 85% of the atoms' spin on one Mo, it has 4 N at 1.83 Å, where B had 4 N at 1.56 Å. At a charge of +1, with two unpaired electrons and 88% of the atoms' spin on one Mo, it has 4 N at 1.86 Å, where B had 4 N at 1.56 Å. At a charge of 0, with one unpaired electron and 88% of the atoms' spin on one Mo, it has 4 N at 1.84 to 1.93 Å, where B had 4 N at 1.56 Å. At a charge of −1, it has 4 N at 1.87 to 1.98 Å, where B had 4 N at 1.56 Å.", "Of that relaxation, 0.17 eV is the correction for the cell's size, mostly for the ions' polarisation beyond it. The motion and its forces are only those within the cell. That makes the band 0.54 eV wide at half its height in the cold, and 0.55 eV at 300 K. The two states' parabolas cross 6.4 eV up, which is the classical barrier to capture without light. Any error in HSE06's gap passes into these energies. Stiff modes rule the phonons' mean energy, so the Huang–Rhys factor is a lower bound. This isn't the light of a transition within Mo's own d or f shells, which wasn't calculated. In our tests of an earlier version of this method in GaN, emission peaks were 0.15 to 0.9 eV too low, or 4 to 26% of its gap.", "Where Mo has a partly filled d or f shell, its levels are less sure, since r²SCAN misplaces such a shell.", "With the Fermi level at the valence-band top, the formation energy is 29.61 eV at a charge of −3. By these runs that charge is never stable, and in a larger cell the defect may not keep it.", "N₂ is taken as no richer than at 1000 K and 1 bar, and all else is at 0 K.", "The supercell's shape and volume were held, and the strain around this Mo reaches its images, so the formation energies may be too high or too low.", "The size correction reaches 3.5 eV in the first supercell, so the energy at a charge of +3 and +2 is less sure. HSE06 often makes so wide a gap too narrow, by a few tenths of an eV or, in the widest, by over 2 eV, so levels may lie further from one edge or both than is given, and one just inside the true gap may be missed. The edges' error also passes into the formation energies of charged states, and of those with a shallow or localised carrier.", "The chemical potentials rest on energies at 0 K in r²SCAN, by our DFT code, of the elements, the host and any competing phases, each relaxed within its symmetry and searched for lower magnetic states in small cells. Those phases were picked from lists of known and predicted crystals by earlier calculations and learned potentials' estimates, so one may have been missed. Unmeasured cells that seem to be only the host with a little of the guest weren't counted.", "The potentials depend on a compound of which our lists have no measured structure. If it isn't really so stable, the defect would usually cost less."], "on HSE06": ["Our DFT code then relaxed the perfect cell and eight of the defect's structures in HSE06, on the same lattice. The perfect cell's atoms hardly moved. The valence-band top is the perfect cell's highest level, moved by HSE06's step from its k-point to the true top, and the gap of 5.8 eV is HSE06's by our DFT code.", "At each structure's end our DFT code searched for a lower electronic state, with the net spin free. The atoms were held in that search, so it can miss a state that is lower only once they have moved. For the states that count it found none more than 0.03 eV lower.", "With r²SCAN, VASP also relaxed the states that are stable or nearly so in a larger supercell, of 280 atoms whose images lie 13.0 Å apart, and corrected them likewise. That changed their energies by −0.24 eV at +3, −0.18 eV at +2, −0.25 eV at +1, −0.34 eV at 0 and −0.43 eV at −1. HSE06 wasn't run in that cell, and its energies at those charges are given the same changes. Any other charge takes the change of the nearest one that was repeated.", "As the Fermi level rises through the gap, the defect's charge goes from +2 to +1, then 0, then −1. (+2/+1) lies 0.53 eV above the valence-band top and 5.26 eV below the conduction-band bottom. (+1/0) lies 3.71 eV above the valence-band top and 2.08 eV below the conduction-band bottom. (0/−1) lies 5.33 eV above the valence-band top and 0.46 eV below the conduction-band bottom.", "At a charge of +2, with one unpaired electron and 73% of the atoms' spin on one Mo, it has 4 N at 1.82 Å, where B had 4 N at 1.56 Å. At a charge of +1, with two unpaired electrons and 74% of the atoms' spin on one Mo, it has 4 N at 1.86 Å, where B had 4 N at 1.56 Å. At a charge of 0, with one unpaired electron and 73% of the atoms' spin on one Mo, it has 4 N at 1.84 to 1.92 Å, where B had 4 N at 1.56 Å. At a charge of −1, it has 4 N at 1.87 to 1.97 Å, where B had 4 N at 1.56 Å.", "The defect's own relaxation in HSE06 gained 0.02 eV at +3, 0.01 eV at +2, 0.01 eV at +1, 0.02 eV at 0, 0.01 eV at −1, 0.01 eV at −2 and 0.01 eV at −3.", "At a charge of 0 the defect can capture a hole from the valence-band top, which frees 3.71 eV. The atoms then move, by 1.4 amu^½ Å in mass-weighted distance, and give 0.46 eV to phonons, so the emission peaks at 3.25 eV. Of that relaxation, 0.17 eV is the correction for the cell's size, mostly for the ions' polarisation beyond it. The motion and its forces are only those within the cell. By the forces that set off that motion, the phonons' mean energy is 117 meV, and so the Huang–Rhys factor is 3.9. That makes the band 0.55 eV wide at half its height in the cold, and 0.55 eV at 300 K. The two states' parabolas cross 5.8 eV up, which is the classical barrier to capture without light. Any error in HSE06's gap passes into these energies. Stiff modes rule the phonons' mean energy, so the Huang–Rhys factor is a lower bound. This isn't the light of a transition within Mo's own d or f shells, which wasn't calculated. This hybrid's light, as it's calculated here, wasn't checked against measurement.", "Where Mo has a partly filled d or f shell, its levels are less sure, since its starting structures and spins come from semilocal functionals, and a hybrid too can misplace such a shell.", "HSE06 often makes so wide a gap too narrow, by a few tenths of an eV or, in the widest, by over 2 eV, so levels may lie further from one edge or both than is given, and one just inside the true gap may be missed."], "on DD-RSH-CAM": ["Our DFT code then relaxed the perfect cell and ten of the defect's structures in DD-RSH-CAM, on the same lattice. The perfect cell's atoms hardly moved. The valence-band top is the perfect cell's highest level, moved by DD-RSH-CAM's step from its k-point to the true top, and the gap of 6.5 eV is DD-RSH-CAM's by our DFT code. DD-RSH-CAM's share of exact exchange falls from 100% at short range to 22% at long range, which is the inverse of the crystal's electronic permittivity, and is half way between at 0.3 Å.", "At each structure's end our DFT code searched for a lower electronic state, with the net spin free. The atoms were held in that search, so it can miss a state that is lower only once they have moved. For the states that count it found none more than 0.03 eV lower.", "With r²SCAN, VASP also relaxed the states that are stable or nearly so in a larger supercell, of 280 atoms whose images lie 13.0 Å apart, and corrected them likewise. That changed their energies by −0.24 eV at +3, −0.18 eV at +2, −0.25 eV at +1, −0.34 eV at 0 and −0.43 eV at −1. DD-RSH-CAM wasn't run in that cell, and its energies at those charges are given the same changes. Any other charge takes the change of the nearest one that was repeated.", "As the Fermi level rises through the gap, the defect's charge goes from +2 to +1, then 0, then −1. (+2/+1) lies 0.84 eV above the valence-band top and 5.70 eV below the conduction-band bottom. (+1/0) lies 4.21 eV above the valence-band top and 2.34 eV below the conduction-band bottom. (0/−1) lies 5.82 eV above the valence-band top and 0.72 eV below the conduction-band bottom.", "That puts (+2/+1) 4.97 eV, (+1/0) 1.77 eV and (0/−1) 0.32 eV below HSE06's conduction-band bottom.", "At a charge of +2, with one unpaired electron and 75% of the atoms' spin on one Mo, it has 4 N at 1.82 Å, where B had 4 N at 1.56 Å. At a charge of +1, with two unpaired electrons and 75% of the atoms' spin on one Mo, it has 4 N at 1.85 Å, where B had 4 N at 1.56 Å. At a charge of 0, with one unpaired electron and 75% of the atoms' spin on one Mo, it has 4 N at 1.84 to 1.92 Å, where B had 4 N at 1.56 Å. At a charge of −1, it has 4 N at 1.88 to 1.95 Å, where B had 4 N at 1.56 Å.", "The defect's own relaxation in DD-RSH-CAM gained 0.03 eV at +3, 0.02 eV at +2, 0.01 eV at +1, 0.03 eV at 0, 0.03 eV at −1, 0.00 eV at −2 and 0.01 eV at −3.", "At a charge of 0 the defect can capture a hole from the valence-band top, which frees 4.21 eV. The atoms then move, by 1.3 amu^½ Å in mass-weighted distance, and give 0.48 eV to phonons, so the emission peaks at 3.73 eV. Of that relaxation, 0.17 eV is the correction for the cell's size, mostly for the ions' polarisation beyond it. The motion and its forces are only those within the cell. By the forces that set off that motion, the phonons' mean energy is 119 meV, and so the Huang–Rhys factor is 4.0. That makes the band 0.56 eV wide at half its height in the cold, and 0.57 eV at 300 K. The two states' parabolas cross 7.3 eV up, which is the classical barrier to capture without light. Any error in DD-RSH-CAM's gap passes into these energies. Stiff modes rule the phonons' mean energy, so the Huang–Rhys factor is a lower bound. This isn't the light of a transition within Mo's own d or f shells, which wasn't calculated. This hybrid's light, as it's calculated here, wasn't checked against measurement.", "Where Mo has a partly filled d or f shell, its levels are less sure, since its starting structures and spins come from semilocal functionals, and a hybrid too can misplace such a shell."]}, "run_times": ["HSE06 single point, with a search for lower states, in our DFT code, 2 runs (128 atoms): 215 to 315 s each on 8 vCPUs (AMD EPYC, Intel Xeon).", "HSE06 relaxation, with a search for lower states, in our DFT code, 9 runs (128 atoms): 81 to 2,419 s each on 8 vCPUs (AMD EPYC, Intel Xeon).", "HSE06 band edges of the host in our DFT code (2 atoms): 5 s on 16 vCPUs (AMD EPYC).", "DD-RSH-CAM single point, with a search for lower states, in our DFT code, 2 runs (128 atoms): 271 to 1,270 s each on 8 vCPUs (AMD EPYC, Intel Xeon).", "DD-RSH-CAM relaxation, with a search for lower states, in our DFT code, 11 runs (128 atoms): 178 to 7,849 s each on 8 vCPUs (AMD EPYC, Intel Xeon).", "DD-RSH-CAM band edges of the host in our DFT code (2 atoms): 8 s on 16 vCPUs (AMD EPYC).", "HSE06 single point of a reference in our DFT code, 2 runs (1 to 12 atoms): 19 to 58 s each on 8 vCPUs (AMD EPYC, Intel Xeon).", "r²SCAN single point, with a search for lower states, in our DFT code, 5 runs (128 atoms): 38 to 219 s each on 8 vCPUs (AMD EPYC, Intel Xeon).", "r²SCAN single point of a reference in our DFT code, 2 runs (1 to 12 atoms): 3 to 13 s each on 8 vCPUs (AMD EPYC, Intel Xeon).", "G₀W₀ of the host in our DFT code (2 atoms): 7 s on 16 vCPUs (AMD EPYC).", "G₀W₀ of a doped supercell in our DFT code (128 atoms): 62 s on 16 vCPUs (Intel Xeon)."]}